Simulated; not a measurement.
{"formula": "ZnSnAs1.25P0.75", "space_group": "I-42d", "property": "random alloy", "of": {"alloy": "ZnSn(As1-xPx)2", "x": 0.375}, "method": {"name": "r²SCAN+rVV10 on a special quasirandom cell of 96 atoms, at 0 K and without the entropy of mixing; the gap is HSE06's without spin–orbit coupling, self-consistent on one k-point, plus what a dense mesh adds in the end members, and with degenerate band edges averaged", "program": "The DFT code, and icet 4.0 for the arrangement", "known_error": "In our tests on 14 alloys of tetrahedral semiconductors, the gap (with spin–orbit coupling, where that was calculated) was on average 0.2 eV narrower than the measured one (mostly at low temperature); outside the nitrides the bowing was on average 0.1 eV off, and usually too small; and six alloys' interaction parameters lay on average 0.03 eV from those fitted to phase diagrams, usually above."}, "notes": ["The distances are means over each shared site's 4 nearest atoms."], "structure": {"cell": {"a": 5.759, "c": 11.554}, "sites": [["Zn", "4a", 0, 0, 0], ["Sn", "4b", 0, 0, 0.5], [{"As": 0.625, "P": 0.375}, "8d", 0.2265, 0.25, 0.125]], "relaxed_in": "r²SCAN+rVV10", "starting_structure": "one between the relaxed ZnSnAs2 and ZnSnP2, both begun in the structure of ZnSnAs2, which is a measured one from the Crystallography Open Database"}, "values": {"band_gap_eV": 1.1, "band_gap_with_spin_orbit_eV": 1.03, "gap_type": "direct", "valence_top_at": "Γ", "conduction_bottom_at": "Γ", "bowing_at_this_x_eV": 0.09, "end_members_gaps_in_this_structure_eV": {"ZnSnAs2": 0.76, "ZnSnP2": 1.73}, "mixing_energy_meV_per_atom": 3.6, "interaction_parameter_eV_per_shared_site": 0.031, "formation_energy_eV_per_atom": -0.252, "density_g_per_cm3": 5.22, "volume_Å3_per_atom": 23.95, "volume_above_vegards_law_percent": -0.1, "mean_nearest_neighbour_distances_Å": {"Zn–As": 2.45, "Zn–P": 2.37, "Sn–As": 2.6, "Sn–P": 2.53}}, "ground_state": {"method": "r²SCAN+rVV10", "program": "dft", "energy_above_hull_meV_per_atom": 4}, "notes_on_the_results": {"notes": ["The gap with spin–orbit coupling is HSE06's, less the 0.07 eV that the coupling takes from r²SCAN+rVV10's gap in this cell.", "The structure is the supercell's average, in ZnSnAs2's symmetry, and the atoms lie up to 0.15 Å from its sites. A learned potential took the relaxation's first steps, and DFT finished it.", "The formation energy is relative to hcp Zn, grey Sn, grey As and black P (measured enthalpies usually start from red P or else from white P, which lies higher)."]}, "run_times": {"this_property": ["r²SCAN+rVV10 single point, 6 runs (8 atoms): from 6 s (75 k-points) to 12 s (75 k-points, spin-polarised) on 4 vCPUs (AMD EPYC), summing to 54 s.", "r²SCAN+rVV10 relaxation (8 atoms, 5×5×5 k-mesh, 5 steps): 11 s on 4 vCPUs (AMD EPYC).", "r²SCAN+rVV10 single point with band energies, 2 runs (8 atoms, 147 k-points): 7 s (bands at 3 k-points) and 15 s (bands at 70 k-points) on 4 vCPUs (AMD EPYC).", "r²SCAN+rVV10+SOC single point with band energies, 2 runs (8 atoms, 75 k-points): 11 s (bands at 8 k-points) and 13 s (with a search for the band edges over many further k-points) on 16 vCPUs (AMD EPYC).", "The learned potential PET-MAD, first guess at the structure, which DFT may not use (8 atoms): 8 s on 4 vCPUs (AMD EPYC).", "r²SCAN+rVV10 single point, 4 runs (8 atoms): from 10 s (200 k-points) to 14 s (96 k-points) on 4 vCPUs (AMD EPYC), summing to 47 s.", "r²SCAN+rVV10 relaxation (8 atoms, 75 k-points, 5 steps): 13 s on 4 vCPUs (AMD EPYC).", "r²SCAN+rVV10 relaxation (96 atoms, 2×2×2 k-mesh, 5 steps): 1.9 min on 16 vCPUs (AMD EPYC).", "r²SCAN+rVV10 single point with band energies, 4 runs (8 atoms): from 4 s (75 k-points, bands at 16 k-points) to 11 s (75 k-points, bands at 38 k-points) on 4 vCPUs (AMD EPYC), summing to 33 s.", "r²SCAN+rVV10 single point with band energies (96 atoms, 1 k-point, bands at 1 k-point): 19 s on 16 vCPUs (AMD EPYC).", "The learned potential PET-MAD, relaxations of the shaken end members, with the choice of their supercell (96 atoms): 95 s on 4 vCPUs (AMD EPYC).", "HSE06 single point with band energies, 4 runs (8 atoms, bands at 5 k-points): from 16 s to 23 s (both of those: 75 k-points) on 16 vCPUs (AMD EPYC), summing to 77 s.", "icet and the learned potential PET-MAD, search for a special quasirandom structure, and its relaxation to start DFT from (96 atoms): 46 s on 4 vCPUs (AMD EPYC).", "r²SCAN+rVV10+SOC single point with band energies, 2 runs (8 atoms, 12 k-points, bands at 5 k-points): 18 to 24 s each on 4 vCPUs (AMD EPYC).", "r²SCAN+rVV10+SOC single point with band energies (96 atoms, 1 k-point, bands at 1 k-point): 1.7 min on 16 vCPUs (AMD EPYC).", "HSE06 single point with unfolded bands (96 atoms, 1 k-point, bands at 1 k-point): 15 min on 32 vCPUs (AMD EPYC).", "Together these used 10 vCPU-hours.", "Of these, the runs added for a random alloy's supercell (methods run: r²SCAN+rVV10, a learned potential, HSE06, r²SCAN+rVV10+SOC) used 10 vCPU-hours.", "A calculation may also rest on runs that weren't added for it.", "Its runs, timed or not, include those on its pure end members."]}}